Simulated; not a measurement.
{"step": "SiH2N(CH3)2* → SiHN(CH3)2* + H*", "face": "IrSi(011)", "about": "Part of a network of reactions for the thermal atomic layer deposition of IrSi on itself. The slab was cut from the crystal at rev-vdW-DF2's lattice (a = 5.556, b = 3.295, c = 6.265 Å), and is 7.4 Å thick, with its lowest 50% of atoms held and Si outermost. In rev-vdW-DF2 it had the lowest surface energy, by only 1 to 3%, of 38 endings of 9 low-index faces that aren't polar, each in its smallest cell, at chemical potentials midway between those of the film's equilibria with its two neighbouring solids. In rev-vdW-DF2's tests of this slab with Cl, CO and an adatom, a finer k-mesh than the energies' moved an energy of adsorption by up to 0.03 eV (1.6%), and more held layers by 0.07 eV (4.1%), where the percentages are of those energies' mean size.", "method": "Plane-wave PAW DFT in our DFT code. rev-vdW-DF2 made the structures and vibrations, from starts that learned potentials proposed, and r²SCAN+rVV10, optB88-vdW and RPBE are single points on those structures. optB88-vdW is close kin to rev-vdW-DF2, so their agreement shows little, and RPBE has no dispersion, so it binds large fragments too weakly. A star marks what is adsorbed. Each fragment is alone in its cell on a clean face, where a film that grows is crowded and rough. Energies are electronic, with no zero-point energy unless they say so. The slab is Ir48Si48, with its lowest 48 atoms held, in a cell of 1.57 nm² by 25 Å, with a dipole correction. Its k-mesh is 2×2 shifted for structures and 2×2 shifted for energies, which are extrapolated from a Gaussian smearing of 0.2 eV. Each energy had a search for lower electronic states. rev-vdW-DF2's also tested for a magnet, and the other methods have spin only where it found one. Wavenumbers are with the slab held still, so by the reduced mass the stretch of a bond to one of its atoms is too low, by up to about half where that atom is much the lighter. Reactants and products are each at their lowest found, and apart, from runs that aren't among those timed here. Atoms count as bonded within 1.22 times the sum of their covalent radii plus 0.1 Å, and hollows of different stacking aren't told apart.", "search": "The learned potential PET-MAD began 18 scans and 40 guesses with the bonds half made, and refined the lowest, which it also tried at 24 other places. Another learned potential climbed from 32 copies of the lowest tops. DFT tried 2 of the lowest paths, and a lower one may exist. Moves between sites and conformers are taken to be faster than the step. One calculator jumped between all these structures, which is the likely cause of any warning on its trajectory's energy.", "known_errors": ["Against 15 barriers of small molecules on Ru, Rh, Ir and NiAl, derived from measurements (three are those of functionals that match molecular beams, one of them RPBE), the mean absolute error was 0.41 eV (46% of the mean size) in rev-vdW-DF2, 0.50 (55%) in r²SCAN+rVV10, 0.35 (39%) in optB88-vdW and 0.16 (18%) in RPBE. On average rev-vdW-DF2 put the 7 from the gas 0.56 eV (77%) too low, the 5 splittings on the surface 0.29 eV (31%) too low and the 3 recombinations 0.28 eV (22%) too high. In rev-vdW-DF2, 29 differences between them of over 0.2 eV (0.87 on average) were 58% off, and 86% had the right sign. So rev-vdW-DF2 missed our pass mark (0.2 eV and 25%, with differences under 50% off and 85% right in sign). RPBE met it. Trends between faces are barely tested. No measured case had a halogen, a precursor or a large ligand, or was on Mo or a silicide.", "A random 162 steps were searched again on PET-MAD alone, about three times as hard and from another seed. In rev-vdW-DF2 its top was over 0.1 eV lower (about 14% of a typical barrier) in 24, and that much higher in 11. Only 10 of the lower ones were converged saddles that lead to the products, and those were at most 0.5 eV lower.", "As a test of the program alone, VASP made r²SCAN+rVV10 single points on the same structures for 1099 steps of smaller fragments without spin. Its barriers differed from our DFT code's by a mean 0.004 eV (0.6% of their mean size), and by at most 0.03."], "outcome": "The top is a saddle that was converged on DFT's forces, with a negative curvature along its mode. DFT relaxations from its two sides gave the structures before and after it. Those could stop at 0.05 eV/Å, so either may be a shelf and no true minimum.", "top_above_the_reactants_eV": {"rev-vdW-DF2": 0.48, "r²SCAN+rVV10": 0.54, "optB88-vdW": 0.46, "RPBE": 0.44, "range": "0.10 eV, 21% of their mean size (0.08 eV without RPBE)"}, "reaction_energy_eV": {"rev-vdW-DF2": -0.21, "r²SCAN+rVV10": -0.28, "optB88-vdW": -0.18, "RPBE": -0.2, "range": "0.10 eV, 46% of their mean size (0.10 eV without RPBE)", "signs": "agree"}, "rates": {"about": "By transition-state theory, at kT/h over the highest in free energy of the top and the two sides, with no tunnelling, diffusion or count of equivalent paths. Where two fragments meet, a constant is per site, and is to be multiplied by both coverages. The adsorbate's atoms vibrate harmonically on a rigid slab, with imaginary modes and those under 50 cm⁻¹ raised to that, which understates the entropy of what is loosely bound.", "°C": [200, 300, 400], "forward": {"rev-vdW-DF2_zero_point_change_to_the_top_eV": -0.01, "rev-vdW-DF2_prefactor_over_the_top_at_300_°C_per_s": "7.0e+12", "log10_rate_constant_per_s": {"rev-vdW-DF2": [7.8, 8.8, 9.4], "r²SCAN+rVV10": [7.2, 8.2, 8.9], "optB88-vdW": [8.1, 8.9, 9.5], "RPBE": [8.2, 9.1, 9.7], "range": [1.0, 0.9, 0.8], "range_without_RPBE": [0.9, 0.7, 0.6]}}, "backward": {"rev-vdW-DF2_zero_point_change_to_the_top_eV": -0.01, "rev-vdW-DF2_prefactor_over_the_top_at_300_°C_per_s": "5.0e+12", "log10_rate_constant_per_s": {"rev-vdW-DF2": [5.4, 6.7, 7.6], "r²SCAN+rVV10": [4.0, 5.5, 6.6], "optB88-vdW": [6.0, 7.2, 8.0], "RPBE": [6.0, 7.2, 8.0], "range": [2.0, 1.7, 1.4], "range_without_RPBE": [2.0, 1.7, 1.4]}}}, "in_rev-vdW-DF2": {"apart": {"SiH2N(CH3)2*": "N to 1 Si; Si to 2 Ir and 1 Si; H to 1 Ir", "SiHN(CH3)2*": "N to 1 Si; Si to 2 Ir and 1 Si", "H*": "H to 1 Ir"}, "along_the_path": {"before": {"eV_against_the_top_on_the_structures_mesh": -0.24, "parting_Si10–H12_Å": 1.49, "bonded": "N to 1 Si; Si to 1 Ir and 1 Si"}, "top": {"eV_against_the_top_on_the_structures_mesh": 0.0, "parting_Si10–H12_Å": 1.57, "bonded": "N to 1 Si; Si to 2 Ir and 1 Si"}, "after": {"eV_against_the_top_on_the_structures_mesh": -0.21, "parting_Si10–H12_Å": 2.62, "bonded": "N to 1 Si; Si to 2 Ir and 1 Si; H to 2 Ir"}}, "at_the_top": {"bonds_to_the_slab_Å": {"N5–Si(s)": [1.94], "Si10–Ir(s)": [2.32, 2.78], "Si10–Si(s)": [2.63]}, "own_bonds_Å": {"C1–N5": 1.49, "N5–C6": 1.49, "N5–Si10": 1.92, "Si10–H11": 1.5, "Si10–H12": 1.57}, "bader_charge_e": 0.28, "bader_charges_e": {"C1": 0.29, "N5": -1.5, "C6": 0.28, "Si10": 2.25}, "work_function_eV": {"clean": 4.95, "with_it": 4.19}, "d_band_centre_of_the_bonded_atoms_when_clean_eV": -2.11, "largest_move_of_a_slab_atom_Å": 0.21, "wavenumbers_cm-1": "36i 110 119 175 190 202 249 298 322 372 411 463 518 665 748 887 915 1004 1078 1102 1148 1203 1382 1410 1421 1428 1443 1446 1685 2091 2929 2937 3004 3004 3018 3054", "structure_Å": "C1 0.00 0.00 2.86; H2 0.05 0.97 2.36; H3 1.02 -0.38 3.01; H4 -0.50 0.11 3.83; N5 -0.77 -0.96 2.02; C6 -0.83 -2.26 2.73; H7 0.19 -2.65 2.88; H8 -1.32 -2.12 3.71; H9 -1.39 -2.99 2.14; Si10 -2.45 -0.31 1.38; H11 -3.34 -0.43 2.58; H12 -2.06 1.21 1.30; Si(s) -0.25 -1.06 0.15; Ir(s) -2.65 -1.32 -0.71; Ir(s) -1.12 1.23 -0.51"}}, "run_times": ["a search for a fragment's poses with the learned potential PET-MAD (108 atoms): 537 s on 16 vCPUs (AMD EPYC).", "a search for a step's saddles with the learned potential PET-MAD (108 atoms): 691 s on 16 vCPUs (Intel Xeon).", "rev-vdW-DF2 search for a saddle and its ends in our DFT code, with the learned potential PET-MAD choosing the steps (108 atoms): 2,975 s on 16 vCPUs (AMD EPYC).", "rev-vdW-DF2 relaxation of a slab in our DFT code (96 atoms): 55 s on 16 vCPUs (AMD EPYC).", "rev-vdW-DF2 single point on a slab in our DFT code, with a search for lower electronic states, 3 runs (96 to 108 atoms): 29 to 303 s each on 16 vCPUs (AMD EPYC).", "r²SCAN+rVV10 single point on a slab in our DFT code, with a search for lower electronic states, 2 runs (96 to 108 atoms): 116 to 367 s each on 16 vCPUs (AMD EPYC, Intel Xeon).", "optB88-vdW single point on a slab in our DFT code, with a search for lower electronic states, 2 runs (96 to 108 atoms): 31 to 50 s each on 16 vCPUs (AMD EPYC).", "RPBE single point on a slab in our DFT code, with a search for lower electronic states, 2 runs (96 to 108 atoms): 21 to 40 s each on 16 vCPUs (AMD EPYC).", "searches for saddles and their ends with a learned potential, and not DFT (108 atoms): 27 s on one shared H100.", "rev-vdW-DF2 force constants of an adsorbate by finite differences in our DFT code, 2 runs (108 atoms): 756 to 1,039 s each on 16 vCPUs (AMD EPYC)."]}